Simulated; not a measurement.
{"formula": "Mo2Sb2O11", "space_group": "R-3m", "property": "lattice thermal conductivity", "of": {"temperature_K": 300}, "method": {"name": "harmonic phonons by finite displacements in r²SCAN+rVV10", "program": "Our DFT code for the forces and phonopy 4.13 for the interpolation, with our own scripts for the force constants and sums", "known_error": "In our tests of r²SCAN, 11 of 136 crystals with a measured structure had an imaginary mode, and in 7 crystals whose lowest mode was at 20i to 73i cm⁻¹, VASP's lay within 9 cm⁻¹ of it."}, "notes": ["The values leave out spin–orbit coupling.", "The remaining notes are on the crystal's structure and ground state.", "The gap in r²SCAN+rVV10 is typically 20 to 30% too narrow, by our tests."], "caution": "Some of these results are doubtful; see the notes after them.", "structure": {"cell": {"a": 5.604, "c": 24.797}, "sites": [["Mo", "6c", 0, 0, 0.3858], ["Sb", "6c", 0, 0, 0.1273], ["O", "6c", 0, 0, 0.3174], ["O", "9d", 0.5, 0, 0.5], ["O", "18h", 0.1592, 0.8408, 0.0756]], "relaxed_in": "r²SCAN+rVV10", "starting_structure": "a calculated one from the Open Quantum Materials Database"}, "values": {"conductivity_W_per_m_K": null}, "ground_state": {"method": "r²SCAN+rVV10", "program": "our DFT code", "energy_above_hull_meV_per_atom": 69, "magnetic_order": "none"}, "notes_on_the_results": {"notes": ["No conductivity was calculated, since the Boltzmann equation needs every phonon to be real.", "There are imaginary modes at 4 of the 4 wavevectors that were calculated. The lowest calculated mode is 138i cm⁻¹ at Γ. It has 100% of its kinetic energy on O, and moves the atoms mostly perpendicular to c. O moves furthest. So the crystal would distort at 0 K, unless zero-point motion prevents it. Heat can make such a structure stable, which harmonic phonons can't show."]}, "run_times": {"this_property": ["Our DFT code, r²SCAN+rVV10 single point (15 atoms, 128 k-points): 14 s on 4 vCPUs (AMD EPYC).", "Our DFT code, r²SCAN+rVV10 single point, 49 runs: from 7 s (15 atoms, 128 k-points) to 33 s (30 atoms, 64 k-points) on 16 vCPUs, summing to 17 min.", "Our DFT code, r²SCAN DFPT permittivity and Born charges with their ground state (15 atoms, 108 k-points, further k-points of its own for the field's response): 16 s on 16 vCPUs (AMD EPYC).", "phonopy, phonon spectrum and thermal properties from given force constants (15 atoms): 5 s on 4 vCPUs (AMD EPYC).", "phonopy, phonon density of states from given force constants (15 atoms): 3 s on 4 vCPUs (AMD EPYC).", "Together these used 4.6 vCPU-hours."]}}